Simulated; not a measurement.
{"formula": "Cs2KSc3F12", "space_group": "R-3m", "property": "effective masses", "method": {"name": "r²SCAN without spin–orbit coupling or phonons, as the bare bands' conductivity masses, averaged over each edge's carriers at 300 K", "program": "The DFT code and BoltzTraP2 26.3.1"}, "notes": ["A carrier's mass is the harmonic mean over directions.", "The distance to the next band is the least at one k-point, among the states within 0.1 eV of the edge.", "Values are capped at 50 mₑ. A heavier mass is only rough, and the interpolation's noise can make it far too light.", "Coordinates of k are in the reciprocal axes of the conventional cell.", "The remaining notes are on the crystal's structure and ground state.", "The gap of a halide in r²SCAN is typically 25 to 35% too narrow, by our tests."], "caution": "Some of these results are doubtful; see the notes after them.", "values": {"electron_mass_mₑ": 5.0, "electron_masses_by_direction_mₑ": {"in the ab plane": 3.4, "along c": "over 50"}, "electron_density_of_states_mass_mₑ": 11, "effective_density_of_conduction_states_at_300_K_per_cm3": 9e+20, "conduction_bottom_at": "Γ", "distance_to_the_next_conduction_band_eV": 0.0, "hole_mass_mₑ": 18, "hole_masses_by_direction_mₑ": {"in the ab plane": 31, "along c": 9.8}, "hole_density_of_states_mass_mₑ": 22, "effective_density_of_valence_states_at_300_K_per_cm3": 2.6e+21, "valence_top_at": "zone-boundary point k = (0, 0.5, 1)", "distance_to_the_next_valence_band_eV": 0.0}, "structure": {"cell": {"a": 7.818, "c": 18.82}, "sites": [["Cs", "6c", 0, 0, 0.3803], ["K", "3a", 0, 0, 0], ["Sc", "9d", 0.5, 0, 0.5], ["F", "18h", 0.125, 0.875, 0.1578], ["F", "18h", 0.1549, 0.8451, 0.7294]], "relaxed_in": "r²SCAN", "starting_structure": "a calculated one from the Alexandria database"}, "ground_state": {"method": "r²SCAN", "program": "dft", "energy_above_hull_meV_per_atom": 17, "magnetic_order": "none"}, "notes_on_the_results": {"notes": ["Electrons, whose edge lies at Γ: 3.36 mₑ in the ab plane and 10000 along c, with a harmonic mean of 5.05. Their density-of-states mass, with all bands and valleys, is 10.9 mₑ. Two bands meet at the edge, to within 5 meV."], "on_the_method": {"known_error": "We have no test on bands as narrow as its electrons' and holes', whose masses depend strongly on the functional, and whose real carriers often hop as small polarons."}}, "run_times": {"this_property": ["r²SCAN single point with band energies (18 atoms, 3×3×3 k-mesh, bands at 28 k-points): 14 s on 4 vCPUs (Intel Xeon).", "r²SCAN single point with band energies, 3 runs (18 atoms, 3×3×3 k-mesh): from 12 s (bands at 140 k-points) to 50 s (bands at 320 k-points) on 16 vCPUs (Intel Xeon), summing to 92 s.", "BoltzTraP2, band interpolation and Boltzmann transport (18 atoms, 21 bands, 132 irreducible k-points): 7 s on 4 vCPUs (Intel Xeon).", "Together these used 26 vCPU-minutes."]}}